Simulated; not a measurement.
{"formula": "CsRh2As2", "space_group": "I4/mmm", "property": "plasma frequency and Fermi velocity", "method": {"name": "r²SCAN", "program": "The DFT code and BoltzTraP2 26.3.1", "known_error": "In our tests on 28 metals, its plasma frequencies missed the measured ones by 13% in the median and were mostly too high, most of all in the magnets Fe and FeSn, at 1.7 and 2.6 times the measured."}, "notes": ["BoltzTraP2 interpolated the bands from 161 irreducible k-points. The sums over the Fermi surface are at 300 K, without spin–orbit coupling. The plasma frequency is Drude's, unscreened. All electrons are taken to have one mean free path λ, which isn't calculated. Correlations that make electrons heavier are left out."], "structure": {"cell": {"a": 4.016, "c": 14.885}, "sites": [["Cs", "2a", 0, 0, 0], ["Rh", "4d", 0, 0.5, 0.25], ["As", "4e", 0, 0, 0.3413]], "relaxed_in": "r²SCAN", "starting_structure": "a calculated one from the Materials Project"}, "values": {"plasma_frequency_eV": 3.29, "rms_fermi_velocity_1e5_m_per_s": 5.88, "resistivity_times_mean_free_path_1e-16_ohm_m2": 27.3, "lowest_plasma_frequency_eV": 1.35, "highest_plasma_frequency_eV": 3.91, "resistivity_times_mean_free_path_along_best_axis_1e-16_ohm_m2": 19.3, "resistivity_times_mean_free_path_along_worst_axis_1e-16_ohm_m2": 160}, "ground_state": {"method": "r²SCAN", "program": "dft", "energy_above_hull_meV_per_atom": 0, "magnetic_order": "none"}, "notes_on_the_results": {"notes": ["The plasma frequency is 3.91 eV in the ab plane and 1.35 along c, with a root mean square of 3.29. On their own k-mesh, these sums have 0.29 states per eV and atom at the Fermi level.", "The resistivity times λ is 19.3 × 10⁻¹⁶ Ω m² in the ab plane and 160 along c, with a harmonic mean of 27.3."]}, "run_times": {"this_property": ["r²SCAN single point with band energies, 3 runs (5 atoms, 400 k-points): from 15 s (bands at 65 k-points) to 26 s (bands at 320 k-points) on 4 vCPUs (AMD EPYC), summing to 57 s.", "BoltzTraP2, band interpolation and Boltzmann transport, 2 runs (5 atoms, 6 bands): 4 s (65 irreducible k-points) and 5 s (161 irreducible k-points) on 4 vCPUs (Intel Xeon).", "Together these used 4.4 vCPU-minutes."]}}